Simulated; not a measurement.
{"formula": "Sc3TiPt4", "space_group": "I4/mmm", "property": "orbital make-up of the electronic states", "method": {"name": "r²SCAN, with Löwdin's projections of the states", "program": "our DFT code", "known_error": "In our tests on 61 crystals, our DFT code and VASP agreed within 0.05 eV on a centre and 1 point on a share nine times in ten, but another choice of orbitals often changes a share by 10 to 60% of itself, and typically moves a centre by 0.1 eV, or by 0.3 for an early metal's d and 0.7 for a metal's p."}, "notes": ["Our DFT code projects the states on free atoms' orbitals, made orthogonal by Löwdin's method, and our own script averages over energy, so counts and shares are approximate.", "A shell's centre is the mean energy of the middle 80% of its filled states, over all its element's atoms, and its marks are the means around their 10% and 90% points. Its count includes its share of the bonds, so a formally empty shell has one too.", "Energies are from the Fermi level, and states are counted down to −12 eV, or −17 for Sc 3d and Ti 3d. A shell may have gaps between its marks, so its centre is a mean and needn't be a level. Weight in a distant band can pull a mark far out, and the centre too.", "Densities of states are of both spins, and are converged to about 5%, except beside narrow peaks and in dips. Those at the Fermi level are averaged over about 0.1 eV, so beside a steep edge they take in its tail.", "The rest of the states lies in shells that aren't named, such as most elements' outer s, or in no orbital, as between the atoms. Most metals' empty p shells aren't projected on, so their neighbours' counts and shares take in part of that weight.", "The d shell of Sc is wide enough to take in part of the neighbours' states, so its weight in the filled states and at the Fermi level can be too high.", "These states are calculated without spin–orbit coupling, which would split Pt 5d."], "values": {"filled_shells": {"Sc 3d": {"electrons_per_atom": 1.8, "centre_eV": -3.17, "lower_mark_eV": -5.5, "upper_mark_eV": -0.4}, "Ti 3d": {"electrons_per_atom": 2.8, "centre_eV": -2.56, "lower_mark_eV": -5.3, "upper_mark_eV": -0.2}, "Pt 5d": {"electrons_per_atom": 9.0, "centre_eV": -3.93, "lower_mark_eV": -5.2, "upper_mark_eV": -2.3}}, "states_at_the_fermi_level_per_eV_per_atom": 0.76, "mean_states_per_eV_per_atom_in_ranges_from_the_fermi_level": {"−1.5 to 0 eV": 0.49, "−0.3 to 0 eV": 0.67, "0 to 0.3 eV": 0.88, "0 to 1.5 eV": 1.28}, "shares_at_the_fermi_level_percent": {"Sc 3d": 30, "Ti 3d": 30, "Pt 5d": 19, "the rest": 21}, "states_at_the_fermi_level_per_eV_per_atom_of_its_element": {"Sc 3d": 0.6, "Ti 3d": 1.81, "Pt 5d": 0.29}}, "structure": {"cell": {"a": 4.614, "c": 12.973}, "sites": [["Sc", "2a", 0, 0, 0], ["Sc", "4e", 0, 0, 0.2514], ["Ti", "2b", 0, 0, 0.5], ["Pt", "8g", 0, 0.5, 0.1186]], "relaxed_in": "r²SCAN", "starting_structure": "a calculated one from the Alexandria database"}, "ground_state": {"method": "r²SCAN", "program": "our DFT code", "energy_above_hull_meV_per_atom": 79, "magnetic_order": "none"}, "notes_on_the_results": {"notes": ["Within 1.5 eV of the Fermi level the density of states, per eV and atom and averaged over about 0.1 eV, is highest (1.63) at +1.15 eV. Within 1.5 eV of the Fermi level it is lowest (0.25) at −1.25 eV."]}, "run_times": {"this_property": ["Our DFT code, r²SCAN single point with density of states (8 atoms, 8×8×8 k-mesh, 15×15×15 k-mesh for the density of states): 11 s on 16 vCPUs (AMD EPYC)."]}}